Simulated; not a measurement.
{"formula": "Fe2Rh7Pt2", "space_group": "P-1", "property": "relaxed structure and formation energy", "method": {"name": "r²SCAN", "program": "dft", "known_error": "On magnetic metals in our tests, it missed measured formation enthalpies by 0.08 eV per atom and volumes by 2% on average. Its competing phases and elements may have used any of our builds. Put on one zero, their energies agreed within 0.13 meV per atom in nine of ten, but about one magnetic run in fifty ended in another state."}, "notes": ["A learned potential took the relaxation's first steps, and DFT finished it. No distortion of lower symmetry was looked for, except any that an order of spins or orbitals brings, so the crystal may be unstable against one.", "The values with spin–orbit coupling rest on a further run, with no atom moved and the spins started along c. All the others leave it out.", "The hull is built from a list of measured and predicted phases of these elements, in the same method. Most of those were relaxed by a learned potential and then loosely by DFT, which in a few left the potential's cell as it was.", "In our tests the cohesive energies of 22 transition metals missed by 0.4 eV per atom on average, and a compound carries its elements' errors in proportion.", "The states at the Fermi level are averaged over about 0.1 eV.", "A label such as Rh1 counts that element's sites, in the structure's order.", "The formation energy is relative to ferromagnetic bcc Fe, fcc Rh and fcc Pt.", "Our list of phases has no other structure of this formula, so none was compared.", "r²SCAN puts the magnetic metals Cr, Fe and Co too low in energy beside many of their compounds, so one that has been made can seem unstable, most of all where that element is among its competing phases. In our tests, the formation energies of CoSb, Co₂P, Zr₂Co, HfCo₂, FeGe, FeSi and Cr₃Si lay about 0.1 to 0.2 eV per atom above measured ones, but those of Pt's alloys with Cr or Fe (CrPt₃, FePt, FePt₃ and Fe₃Pt) lay about as far below.", "r²SCAN can give a metal moments that are too large, or that the real one lacks, and can choose the wrong order."], "structure": {"cell": {"a": 4.657, "b": 6.032, "c": 6.046, "alpha": 107.54, "beta": 105.07, "gamma": 97.62}, "sites": [["Fe", "2i", 0.4547, 0.0936, 0.8105], ["Rh", "1a", 0, 0, 0], ["Rh", "2i", 0.0927, 0.8219, 0.3661], ["Rh", "2i", 0.2712, 0.4551, 0.0895], ["Rh", "2i", 0.3661, 0.268, 0.4559], ["Pt", "2i", 0.1921, 0.6486, 0.7376]], "relaxed_in": "r²SCAN", "before_relaxation": {"source": "a calculated one from the Alexandria database", "space_group": "P-1", "cell": {"a": 4.694, "b": 6.077, "c": 6.095, "alpha": 107.53, "beta": 105.11, "gamma": 97.54}, "sites": [["Fe", "2i", 0.4547, 0.0939, 0.8111], ["Rh", "1a", 0, 0, 0], ["Rh", "2i", 0.092, 0.823, 0.3665], ["Rh", "2i", 0.2732, 0.4567, 0.0906], ["Rh", "2i", 0.3665, 0.2689, 0.4563], ["Pt", "2i", 0.1908, 0.6487, 0.7375]]}}, "values": {"formation_energy_eV_per_atom": -0.102, "energy_above_hull_meV_per_atom": 51, "cohesive_energy_eV_per_atom": 5.45, "band_gap_eV": 0.0, "states_at_fermi_level_per_eV_per_atom": 1.07, "unenhanced_sommerfeld_coefficient_mJ_per_K2_per_mol_of_atoms": 2.53, "density_g_per_cm3": 13.33, "volume_Å3_per_atom": 13.84, "magnetic_order": "antiferromagnetic", "kind_of_order_is_decided_in_this_method": true, "net_moment_μB_per_formula_unit": 0.0, "formation_energy_with_spin_orbit_eV_per_atom": -0.101, "band_gap_with_spin_orbit_eV": 0.0, "states_at_fermi_level_with_spin_orbit_per_eV_per_atom": 1.08, "dimensions_of_bonding": 3, "is_polar": false, "nearest_neighbours_Å": {"Fe–Rh": 2.62, "Fe–Pt": 2.65, "Rh–Pt": 2.65}, "neighbours": {"Fe": "9 Rh at 2.62 to 2.73 Å, 2 Pt at 2.65 Å and 1 Fe at 2.81 Å [cuboctahedron]", "Rh1": "2 Pt at 2.65 Å, 6 Rh (4 at 2.69 and 2 at 2.70 Å) and 4 Fe (2 at 2.71 and 2 at 2.73 Å) [cuboctahedron]", "Rh2": "3 Fe (1 at 2.65, 1 at 2.66 and 1 at 2.68 Å), 7 Rh at 2.65 to 2.71 Å and 2 Pt at 2.71 and 2.78 Å [cuboctahedron]", "Rh3": "2 Fe at 2.66 and 2.71 Å, 7 Rh at 2.67 to 2.74 Å and 3 Pt (1 at 2.68, 1 at 2.69 and 1 at 2.71 Å) [cuboctahedron]", "Rh4": "2 Fe at 2.62 and 2.67 Å, 7 Rh at 2.65 to 2.74 Å and 3 Pt (1 at 2.68, 1 at 2.74 and 1 at 2.77 Å) [cuboctahedron]", "Pt": "2 Fe at 2.65 Å, 9 Rh at 2.65 to 2.78 Å and 1 Pt at 2.84 Å [cuboctahedron]"}, "lowest_mixture_of_other_formulas": [{"formula": "FeRh2Pt", "space_group": "P4/mmm", "share_of_atoms": 0.727, "formation_energy_eV_per_atom": -0.21, "structure_is_from": "OQMD"}, {"formula": "Rh", "share_of_atoms": 0.273}], "energy_above_that_mixture_meV_per_atom": 51}, "run_times": {"relaxation_and_ground_state": ["The learned potential PET-OMat, first guess at the structure, which DFT may not use (11 atoms): 13 s on 4 vCPUs (AMD EPYC).", "r²SCAN single point (11 atoms, 80 k-points, spin-polarised): 66 s on 4 vCPUs (Intel Xeon).", "r²SCAN single point, 23 runs: from 17 s (11 atoms, 336 k-points, light settings) to 5.1 min (22 atoms, 320 k-points, spin-polarised) on 16 vCPUs, summing to 20 min.", "r²SCAN relaxation, 2 runs (spin-polarised): 40 s (11 atoms, 288 k-points, 5 steps) and 73 s (22 atoms, 144 k-points, 6 steps) on 16 vCPUs (AMD EPYC).", "r²SCAN single point with band energies, 2 runs (22 atoms, 320 k-points, bands at 233 k-points, spin-polarised): 2.2 to 3.5 min each on 16 vCPUs.", "r²SCAN single point with density of states (22 atoms, 75 k-points, 600-point k-mesh for the density of states, spin-polarised): 72 s on 16 vCPUs (AMD EPYC).", "r²SCAN+SOC single point with density of states (22 atoms, 75 k-points, 600-point k-mesh for the density of states): 4.8 min on 16 vCPUs (AMD EPYC).", "Together these used 9.1 vCPU-hours."]}}